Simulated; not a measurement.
{"formula": "YZrAu6", "space_group": "Pmm2", "property": "Bader charges", "method": {"name": "r²SCAN, with Bader's analysis of the density", "program": "our DFT code", "known_error": "In our tests on over 100 crystals, our DFT code's and VASP's mean charges of an element differed by 0.01 e in the median, and by about 0.3 e at most, in perchlorates, where our DFT code's match a calculation with all the electrons."}, "notes": ["Sites are numbered by element in the order of the structure's list, and are given only where an element's atoms differ by 0.05 e or more.", "A Bader charge is not an oxidation state: in a salt it's usually smaller, and in an alloy it also counts how the atoms share the space.", "Our own script averages the atoms' charges, and gives any maximum of the density on a bond between two like atoms of a non-metal or metalloid to those atoms.", "Electrons between the atoms, as in an electride, count as an atom's unless the density has a maximum there.", "The values leave out spin–orbit coupling."], "values": {"mean_charges_e": {"Y": 1.86, "Zr": 1.87, "Au": -0.62}, "charges_of_unlike_sites_e": {"Au1": -0.56, "Au2": -0.62, "Au3": -0.63, "Au4": -0.65}, "mean_basin_volumes_Å3": {"Y": 13.6, "Zr": 13.2, "Au": 20.9}}, "structure": {"cell": {"a": 4.911, "b": 6.189, "c": 5.004}, "sites": [["Y", "1a", 0, 0, 0], ["Zr", "1d", 0.5, 0.5, 0.3154], ["Au", "1b", 0, 0.5, 0.003], ["Au", "1c", 0.5, 0, 0.3339], ["Au", "2g", 0, 0.2656, 0.4969], ["Au", "2h", 0.5, 0.2556, 0.8221]], "relaxed_in": "r²SCAN", "starting_structure": "a calculated one from the Open Quantum Materials Database"}, "ground_state": {"method": "r²SCAN", "program": "our DFT code", "energy_above_hull_meV_per_atom": 0, "magnetic_order": "none"}, "run_times": {"this_property": ["Our DFT code, r²SCAN single point with Bader charges (8 atoms, 588 k-points): 45 s on 4 vCPUs (AMD EPYC)."]}}